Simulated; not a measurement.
{"formula": "C10H7Br2NO2", "space_group": "P-1", "property": "refractive index and optical absorption", "method": {"name": "r²SCAN+rVV10 by independent particles, moved to HSE06's gap, without excitons, local fields, phonons or spin–orbit coupling", "program": "dft", "known_error": "In our tests on three crystals of molecules or rare-gas atoms the refractive index was 6 to 9% too high, partly because their relaxed cells are denser than the measured ones."}, "notes": ["Local fields, which are strong in a molecule or a molecular ion, would lower the index most along its bonds, and can halve the birefringence, though they hardly changed a carbonate's.", "The onsets rest on HSE06's gap, which is too narrow in such crystals, and leave out excitons, which lower a real edge and so take back much of that error, or reverse it. In our two tests, that gap lay 0.3 and 0.4 eV above the measured edge of absorption.", "Coordinates of k are in the reciprocal axes of the conventional cell.", "The remaining notes are on the crystal's structure and ground state.", "In a crystal of molecules, the gap in r²SCAN+rVV10 was typically 35 to 45% narrower than by G₀W₀ in our tests."], "values": {"refractive_index_at_long_wavelengths": 1.85, "electronic_permittivity": 3.43, "refractive_index_at_589_nm": 1.91, "refractive_index_at_589_nm_by_polarisation": {"at 26° from b": 1.56, "at 9° from a": 2.0, "at 23° from c": 2.13}, "birefringence_at_long_wavelengths": 0.496, "birefringence_at_589_nm": 0.569, "abbe_number": 18, "onset_of_direct_absorption_at_1_per_μm_eV": 4.15, "onset_above_band_gap_eV": 0.07, "onset_of_direct_absorption_at_10_per_μm_eV": 4.24, "direct_absorption_at_589_nm_per_μm": 0, "efficiency_of_an_ideal_solar_cell_0.5_μm_thick_by_direct_absorption_percent": 0.0}, "structure": {"cell": {"a": 7.059, "b": 7.234, "c": 10.875, "alpha": 89.67, "beta": 98.34, "gamma": 112.78}, "sites": [["C", "2i", 0.0472, 0.242, 0.4842], ["C", "2i", 0.0594, 0.1883, 0.3642], ["C", "2i", 0.0899, 0.6891, 0.3525], ["C", "2i", 0.1136, 0.3329, 0.6864], ["C", "2i", 0.1154, 0.852, 0.7247], ["C", "2i", 0.1354, 0.7476, 0.4827], ["C", "2i", 0.2278, 0.6512, 0.2797], ["C", "2i", 0.2812, 0.5698, 0.0823], ["C", "2i", 0.2964, 0.8386, 0.6944], ["C", "2i", 0.309, 0.7889, 0.5739], ["H", "2i", 0.198, 0.1773, 0.3394], ["H", "2i", 0.2065, 0.3765, 0.7774], ["H", "2i", 0.189, 0.5272, 0.9902], ["H", "2i", 0.3421, 0.2975, 0.5986], ["H", "2i", 0.3278, 0.45, 0.1177], ["H", "2i", 0.4182, 0.7077, 0.0804], ["H", "2i", 0.4493, 0.7793, 0.5517], ["O", "2i", 0.1469, 0.6037, 0.1592], ["O", "2i", 0.4014, 0.6591, 0.3221], ["N", "2i", 0.1945, 0.2924, 0.5896], ["Br", "2i", 0.1042, 0.9287, 0.889], ["Br", "2i", 0.4697, 0.1185, 0.1822]], "relaxed_in": "r²SCAN+rVV10", "starting_structure": "a measured one from the Crystallography Open Database"}, "ground_state": {"method": "r²SCAN+rVV10", "program": "dft", "energy_above_hull_meV_per_atom": 273, "magnetic_order": "none"}, "notes_on_the_results": {"notes": ["Every transition is moved up by 0.74 eV, which makes the least direct gap 4.08 eV, as in HSE06. That is also its band gap.", "The transition across r²SCAN+rVV10's least direct gap, at the zone-boundary point k = (0.5, −0.5, 0), is forbidden or nearly so: its Kane energy 2|p|²/m is under 0.01 eV. The first transition at that point whose mean Kane energy is 1 eV or more lies 0.23 eV higher.", "Some polarisation reaches 1 per μm at 4.12 eV, and at 4.32 eV all of them do, a spread of 0.19 eV. The first polarisation lies at 31° from a and the last nearly perpendicular to the ac plane, 84° apart.", "Up to 11 eV, the mean ε₂, smoothed by 0.1 eV, has 5 peaks, of which the lowest in energy and the most prominent are 4.5 at 4.6 eV, 3.5 at 5.6 eV, 2.0 at 6.6 eV and 1.9 at 8.9 eV."]}, "run_times": {"this_property": ["HSE06 single point with band energies (44 atoms, 12 k-points, bands at 7 k-points): 33 s on 16 vCPUs (Intel Xeon).", "r²SCAN+rVV10 single point with independent-particle optics (44 atoms, 40 k-points, 194 bands, k·p interpolation between the k-points): 32 s on 16 vCPUs (AMD EPYC).", "r²SCAN+rVV10 single point with independent-particle optics (44 atoms, 40 k-points, 1 k-point for the optics, 65 empty bands): 28 s on 16 vCPUs (Intel Xeon).", "Together these used 25 vCPU-minutes."]}}